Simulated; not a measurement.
{"formula": "CaMg3Ga4", "space_group": "P4/mmm", "property": "electric field gradients and quadrupole couplings", "method": {"name": "r²SCAN", "program": "dft", "known_error": "In our tests on 74 crystals, 83 quadrupole couplings of various elements lay typically 10% from the measured ones, and within 25% four times in five, though small ones can be far off."}, "notes": ["The gradients are for atoms at rest. Vzz is the tensor's principal value of largest size. A coupling is the size of eQVzz/h, for the isotope's tabulated quadrupole moment Q (Stone, IAEA, INDC(NDS)-0833, 2021). A site's number counts its element's sites in the structure's order."], "caution": "Some of these results are doubtful; see the notes after them.", "values": {"sites": {"Ca": {"Vzz_1e21_V_per_m2": -0.95, "asymmetry": 0.0, "isotope": "43Ca", "quadrupole_coupling_size_MHz": 0.934, "highest_NQR_line_MHz": 0.2}, "Mg1": {"Vzz_1e21_V_per_m2": -0.35, "asymmetry": 0.0, "isotope": "25Mg", "quadrupole_coupling_size_MHz": 1.67, "highest_NQR_line_MHz": 0.5}, "Mg2": {"Vzz_1e21_V_per_m2": 0.21, "asymmetry": 0.0, "isotope": "25Mg", "quadrupole_coupling_size_MHz": 0.997, "highest_NQR_line_MHz": 0.299}, "Mg3": {"Vzz_1e21_V_per_m2": 0.56, "asymmetry": 0.0, "isotope": "25Mg", "quadrupole_coupling_size_MHz": 2.72, "highest_NQR_line_MHz": 0.815}, "Ga": {"Vzz_1e21_V_per_m2": 1.53, "asymmetry": 0.8, "Vzz_axis": "at right angles to c", "isotope": "69Ga", "quadrupole_coupling_size_MHz": 6.34, "highest_NQR_line_MHz": 3.49}}}, "structure": {"cell": {"a": 4.777, "c": 6.967}, "sites": [["Ca", "1a", 0, 0, 0], ["Mg", "1b", 0, 0, 0.5], ["Mg", "1c", 0.5, 0.5, 0], ["Mg", "1d", 0.5, 0.5, 0.5], ["Ga", "4i", 0, 0.5, 0.2735]], "relaxed_in": "r²SCAN", "starting_structure": "a calculated one from the Alexandria database"}, "ground_state": {"method": "r²SCAN", "program": "dft", "energy_above_hull_meV_per_atom": 102, "magnetic_order": "none"}, "notes_on_the_results": {"notes": ["At Ga, a coarser mesh of k-points changes the gradient by 7%.", "By Löwdin's projections, Ga's p orbital along the axis of Vzz holds 0.88 electrons, and the two across it 0.88 each on average. These counts move charge from anions to cations, so they compare only between sites with like neighbours, and to about 0.03 electron. In our tests an imbalance of under 0.2 electron followed the gradient poorly.", "At Ca, Mg1, Mg2 and Mg3, a coarser mesh of k-points may change the gradient by up to a quarter, or by 0.04 × 10²¹ V/m² where it is small.", "Where the asymmetry is near 1, Vzz's sign and axis say little."]}, "run_times": {"this_property": ["r²SCAN single point with electric field gradients (8 atoms, 2,592 k-points): 11 s on 16 vCPUs (AMD EPYC).", "r²SCAN single point with electric field gradients (8 atoms, 1,210 k-points): 18 s on 4 vCPUs (AMD EPYC).", "r²SCAN single point (8 atoms, 576 k-points): 16 s on 4 vCPUs (AMD EPYC).", "Together these used 5.2 vCPU-minutes."]}}